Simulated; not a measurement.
{"formula": "K2B12F12·4H2O", "space_group": "P-1", "property": "orbital make-up of the electronic states", "method": {"name": "r²SCAN, with Löwdin's projections of the states", "program": "our DFT code", "known_error": "In our tests on 61 crystals, our DFT code and VASP agreed within 0.05 eV on a centre and 1 point on a share nine times in ten, but another choice of orbitals often changes a share by 10 to 60% of itself, and typically moves a centre by 0.1 eV, or by 0.3 for an early metal's d and 0.7 for a metal's p."}, "notes": ["Our DFT code projects the states on free atoms' orbitals, made orthogonal by Löwdin's method, and our own script averages over energy, so counts and shares are approximate.", "A shell's centre is the mean energy of the middle 80% of its filled states, over all its element's atoms, and its marks are the means around their 10% and 90% points. Its count includes its share of the bonds, so a formally empty shell has one too.", "What a shell has below the lowest energy that is counted, as in the 2s bands of N, O and F, is left out, so its count can be short.", "Energies are from the valence-band top, and states are counted down to −12 eV, or −17 for K 3p. A shell may have gaps between its marks, so its centre is a mean and needn't be a level. Weight in a distant band can pull a mark far out, and the centre too.", "The shares of the highest filled and the lowest empty state are means over any states that are degenerate with them. Those within 0.3 eV can differ, since a flatter band nearby can outweigh that state.", "The remaining notes are on the crystal's structure and ground state.", "The gap in r²SCAN is typically 20 to 30% too narrow, by our tests."], "caution": "Some of these results are doubtful; see the notes after them.", "values": {"filled_shells": {"K 3p": {"electrons_per_atom": 6.0, "centre_eV": -11.46, "lower_mark_eV": -11.5, "upper_mark_eV": -11.4}, "H 1s": {"electrons_per_atom": 0.3, "centre_eV": -7.02, "lower_mark_eV": -7.9, "upper_mark_eV": -4.1}, "B 2p": {"electrons_per_atom": 1.8, "centre_eV": -4.77, "lower_mark_eV": -9.7, "upper_mark_eV": -0.1}, "O 2p": {"electrons_per_atom": 5.0, "centre_eV": -3.78, "lower_mark_eV": -7.5, "upper_mark_eV": -1.3}, "F 2p": {"electrons_per_atom": 5.5, "centre_eV": -5.13, "lower_mark_eV": -7.4, "upper_mark_eV": -2.8}}, "shares_within_0.3_eV_of_the_valence_band_top_percent": {"B 2p": 63, "F 2p": 33, "the rest": 4}, "shares_within_0.3_eV_of_the_conduction_band_bottom_percent": {"B 2p": 28, "F 2p": 12, "H 1s": 3, "O 2p": 1, "the rest": 56}, "shares_of_the_highest_filled_state_percent": {"B 2p": 62, "F 2p": 33, "the rest": 4}, "shares_of_the_lowest_empty_state_percent": {"B 2p": 27, "F 2p": 10, "H 1s": 3, "the rest": 59}}, "structure": {"cell": {"a": 8.258, "b": 8.464, "c": 13.037, "alpha": 99.85, "beta": 103.02, "gamma": 103.89}, "sites": [["K", "2i", 0.0352, 0.3482, 0.3663], ["K", "2i", 0.4155, 0.1582, 0.1121], ["H", "2i", 0.0231, 0.0015, 0.1843], ["H", "2i", 0.0324, 0.0579, 0.7216], ["H", "2i", 0.0826, 0.3122, 0.6087], ["H", "2i", 0.2476, 0.4587, 0.6314], ["H", "2i", 0.2714, 0.0261, 0.8442], ["H", "2i", 0.4494, 0.1525, 0.8666], ["H", "2i", 0.4614, 0.4248, 0.3358], ["H", "2i", 0.5104, 0.4581, 0.7399], ["B", "2i", 0.0128, 0.5976, 0.1295], ["B", "2i", 0.0707, 0.4075, 0.0991], ["B", "2i", 0.0629, 0.714, 0.0324], ["B", "2i", 0.1556, 0.4079, 0.9851], ["B", "2i", 0.1511, 0.5966, 0.9433], ["B", "2i", 0.2036, 0.5983, 0.085], ["B", "2i", 0.2795, 0.9552, 0.4595], ["B", "2i", 0.3867, 0.7991, 0.4278], ["B", "2i", 0.406, 0.9732, 0.365], ["B", "2i", 0.3875, 0.8773, 0.565], ["B", "2i", 0.4196, 0.1547, 0.4637], ["B", "2i", 0.4071, 0.0961, 0.5879], ["O", "2i", 0.0437, 0.978, 0.7656], ["O", "2i", 0.127, 0.4136, 0.5869], ["O", "2i", 0.3923, 0.0535, 0.8865], ["O", "2i", 0.4742, 0.5491, 0.7156], ["F", "2i", 0.0155, 0.6747, 0.2319], ["F", "2i", 0.1316, 0.3274, 0.1775], ["F", "2i", 0.1003, 0.9208, 0.4293], ["F", "2i", 0.1054, 0.8877, 0.0542], ["F", "2i", 0.2841, 0.3326, 0.9762], ["F", "2i", 0.2713, 0.673, 0.8953], ["F", "2i", 0.2991, 0.6338, 0.375], ["F", "2i", 0.3324, 0.9647, 0.2573], ["F", "2i", 0.2963, 0.7776, 0.6191], ["F", "2i", 0.3283, 0.1687, 0.6578], ["F", "2i", 0.3561, 0.2814, 0.4307], ["F", "2i", 0.3715, 0.6663, 0.1524]], "relaxed_in": "r²SCAN", "starting_structure": "a measured one from the Crystallography Open Database"}, "ground_state": {"method": "r²SCAN", "program": "our DFT code", "energy_above_hull_meV_per_atom": 241, "magnetic_order": "none"}, "notes_on_the_results": {"notes": ["The highest energy at which K 3p holds most of the states is −11.37 eV, and the next band begins 0.60 eV above that.", "The rest of the states lies in shells that aren't named, such as most elements' outer s, or in no orbital, as between the atoms. At the conduction-band bottom it is so large that the named shells are a poor description. Most metals' empty p shells aren't projected on, so their neighbours' counts and shares take in part of that weight.", "The remaining notes are on the crystal's structure and ground state.", "The crystal's relaxation moved far from the starting structure."]}, "run_times": {"this_property": ["Our DFT code, r²SCAN single point with density of states (76 atoms, 48 k-points, 280-point k-mesh for the density of states): 14 min on 16 vCPUs (Intel Xeon)."]}}